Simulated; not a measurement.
{"formula": "ZnInSnS4", "space_group": "Imma", "property": "relaxed structure and formation energy", "method": {"name": "r²SCAN", "program": "dft", "known_error": "On compounds other than oxides and halides in our tests, it missed measured formation enthalpies by 0.06 eV per atom and volumes by 1.6% on average. Its competing phases and elements may have used any of our builds. Put on one zero, their energies agreed within 0.13 meV per atom in nine of ten, but about one magnetic run in fifty ended in another state."}, "notes": ["A learned potential took the relaxation's first steps, and DFT finished it. No distortion of lower symmetry was looked for, except any that an order of spins or orbitals brings, so the crystal may be unstable against one.", "The values with spin–orbit coupling rest on a further run, with no atom moved. All the others leave it out.", "The hull is built from a list of measured and predicted phases of these elements, in the same method. Most of those were relaxed by a learned potential and then loosely by DFT, which in a few left the potential's cell as it was.", "The states at the Fermi level are averaged over about 0.1 eV.", "A label such as S1 counts that element's sites, in the structure's order.", "Our list of phases has no other structure of this formula, so none was compared."], "structure": {"cell": {"a": 7.47, "b": 7.651, "c": 10.81}, "sites": [["Zn", "4e", 0, 0.25, 0.6283], ["In", "4a", 0, 0, 0], ["Sn", "4c", 0.25, 0.25, 0.25], ["S", "8h", 0, 0.0011, 0.7558], ["S", "8i", 0.2422, 0.25, 0.0013]], "relaxed_in": "r²SCAN", "before_relaxation": {"source": "a calculated one from the Alexandria database", "space_group": "Imma", "cell": {"a": 7.544, "b": 7.725, "c": 10.905}, "sites": [["Zn", "4e", 0, 0.25, 0.6282], ["In", "4a", 0, 0, 0], ["Sn", "4c", 0.25, 0.25, 0.25], ["S", "8h", 0, 0.0007, 0.756], ["S", "8i", 0.2415, 0.25, 0.0013]]}}, "values": {"formation_energy_eV_per_atom": -0.642, "energy_above_hull_meV_per_atom": 87, "cohesive_energy_eV_per_atom": 3.35, "band_gap_eV": 0.0, "states_at_fermi_level_per_eV_per_atom": 0.28, "unenhanced_sommerfeld_coefficient_mJ_per_K2_per_mol_of_atoms": 0.66, "density_g_per_cm3": 4.59, "volume_Å3_per_atom": 22.07, "magnetic_order": "none", "formation_energy_with_spin_orbit_eV_per_atom": -0.639, "band_gap_with_spin_orbit_eV": 0.0, "states_at_fermi_level_with_spin_orbit_per_eV_per_atom": 0.28, "dimensions_of_bonding": 3, "is_polar": false, "nearest_neighbours_Å": {"Zn–S": 2.35, "In–S": 2.63, "Sn–S": 2.68}, "neighbours": {"Zn": "4 S (2 at 2.35 and 2 at 2.38 Å) [ZnS₄ tetrahedron]", "In": "6 S (4 at 2.63 and 2 at 2.64 Å) [InS₆ octahedron, angles 87 to 93°]", "Sn": "6 S (4 at 2.68 and 2 at 2.69 Å) [SnS₆ octahedron]", "S1": "1 Zn at 2.35 Å, 1 In at 2.64 Å and 2 Sn at 2.68 Å", "S2": "1 Zn at 2.38 Å, 2 In at 2.63 Å and 1 Sn at 2.69 Å"}, "shortest_distances_of_other_pairs_Å": {"Sn–Sn": 3.74, "In–Sn": 3.8, "In–In": 3.83}, "lowest_mixture_of_other_formulas": [{"formula": "In2S3", "space_group": "I4_1/amd", "share_of_atoms": 0.357, "formation_energy_eV_per_atom": -0.767, "structure_is_from": "the Materials Project"}, {"formula": "Sn2S3", "space_group": "Pnma", "share_of_atoms": 0.357, "formation_energy_eV_per_atom": -0.491, "structure_is_from": "the Materials Project"}, {"formula": "ZnS", "space_group": "F-43m", "share_of_atoms": 0.286, "formation_energy_eV_per_atom": -0.982, "structure_is_from": "the Materials Project"}], "energy_above_that_mixture_meV_per_atom": 87}, "notes_on_the_results": {"notes": ["Through its 4 S, Zn shares corners with 6 In and 6 Sn. Through its 6 S, In shares edges with 2 In and 4 Sn, and corners with 6 Zn. Through its 6 S, Sn shares edges with 4 In and 2 Sn, and corners with 6 Zn.", "The formation energy is relative to hcp Zn, tetragonal In, grey Sn and orthorhombic S₈.", "No lower state came from starting with parallel or opposed spins.", "Its electrons could fill whole bands, but these overlap the next by at least 1.64 eV."]}, "run_times": {"relaxation_and_ground_state": ["The learned potential PET-MAD, first guess at the structure, which DFT may not use (14 atoms): 11 s on 4 vCPUs (AMD EPYC).", "r²SCAN single point, 3 runs (14 atoms): from 12 s (3×3×3 k-mesh, spin-polarised) to 13 s (5×5×5 k-mesh, light settings) on 4 vCPUs (AMD EPYC), summing to 37 s.", "r²SCAN single point, 9 runs: from 8 s (14 atoms, 5×5×5 k-mesh, spin-polarised, light settings) to 25 s (28 atoms, 64 k-points, spin-polarised, light settings) on 16 vCPUs (AMD EPYC), summing to 1.9 min.", "r²SCAN relaxation (14 atoms, 5×5×5 k-mesh, 5 steps): 12 s on 16 vCPUs (AMD EPYC).", "r²SCAN single point with band energies (14 atoms, 144 k-points, bands at 153 k-points): 16 s on 16 vCPUs (AMD EPYC).", "r²SCAN single point with density of states (14 atoms, 4×4×4 k-mesh, 8×8×8 k-mesh for the density of states): 10 s on 16 vCPUs (AMD EPYC).", "r²SCAN+SOC single point with density of states (14 atoms, 4×4×4 k-mesh, 8×8×8 k-mesh for the density of states): 30 s on 16 vCPUs (AMD EPYC).", "Together these used 51 vCPU-minutes."]}}